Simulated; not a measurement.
{"formula": "Cd3In4Cl10", "space_group": "I4/mmm", "property": "Bader charges", "method": {"name": "r²SCAN+rVV10, with Bader's analysis of the density", "program": "our DFT code", "known_error": "In our tests on over 100 crystals, our DFT code's and VASP's mean charges of an element differed by 0.01 e in the median, and by about 0.3 e at most, in perchlorates, where our DFT code's match a calculation with all the electrons."}, "notes": ["A Bader charge is not an oxidation state: in a salt it's usually smaller, and in an alloy it also counts how the atoms share the space.", "Our own script averages the atoms' charges, and gives any maximum of the density on a bond between two like atoms of a non-metal or metalloid to those atoms.", "The remaining notes are on the crystal's structure and ground state.", "The gap of a halide in r²SCAN+rVV10 is typically 25 to 35% too narrow, by our tests."], "values": {"mean_charges_e": {"Cd": 1.23, "In": 0.84, "Cl": -0.71}, "mean_basin_volumes_Å3": {"Cd": 14.9, "In": 32.4, "Cl": 29.8}}, "structure": {"cell": {"a": 5.151, "c": 35.776}, "sites": [["Cd", "2a", 0, 0, 0], ["Cd", "4e", 0, 0, 0.1454], ["In", "4e", 0, 0, 0.2998], ["In", "4e", 0, 0, 0.4314], ["Cl", "4c", 0, 0.5, 0], ["Cl", "4e", 0, 0, 0.0717], ["Cl", "4e", 0, 0, 0.2164], ["Cl", "8g", 0, 0.5, 0.1397]], "relaxed_in": "r²SCAN+rVV10", "starting_structure": "a calculated one from the Alexandria database"}, "ground_state": {"method": "r²SCAN+rVV10", "program": "our DFT code", "energy_above_hull_meV_per_atom": 61, "magnetic_order": "none"}, "run_times": {"this_property": ["Our DFT code, r²SCAN+rVV10 single point with Bader charges (17 atoms, 100 k-points): 54 s on 4 vCPUs (Intel Xeon)."]}}